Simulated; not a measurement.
{"formula": "CaNi2GeN", "space_group": "Cmcm", "property": "a calculation that gave no result", "of": {"calculation": "magnetocrystalline anisotropy", "settings": {"functional": "r2SCAN", "self-consistent": false}}, "method": {"name": "magnetocrystalline anisotropy, for the crystal as relaxed in r²SCAN", "program": "dft"}, "caution": "The crystal's structure or ground state is in some doubt; see the notes after the results.", "structure": {"cell": {"a": 3.624, "b": 11.127, "c": 6.739}, "sites": [["Ca", "4c", 0, 0.4619, 0.25], ["Ni", "8f", 0, 0.1583, 0.0553], ["Ge", "4c", 0, 0.7341, 0.25], ["N", "4a", 0, 0, 0]], "relaxed_in": "r²SCAN", "starting_structure": "a calculated one from the Alexandria database"}, "ground_state": {"method": "r²SCAN", "program": "dft", "energy_above_hull_meV_per_atom": 71, "magnetic_order": "ferromagnetic", "kind_of_order_is_decided_in_this_method": false}, "notes_on_the_results": {"notes": ["The anisotropy is not settled, since the spins' response to spin–orbit coupling comes out unstable. An unstable response may be the method's fault, or the calculated collinear order may be no minimum.", "The remaining notes are on the crystal's structure and ground state.", "The magnetic order is undecided, since the lowest states are too close to rank with confidence. DFT often gives a metal weak moments that the real one lacks, so this one's may not be real."]}, "run_times": {"this_calculation": ["r²SCAN single point with force-theorem magnetic anisotropy, stopped by an error, 3 runs (10 atoms, 300 k-points, spin-polarised): 31 to 79 s each on 16 vCPUs, summing to 2.5 min."]}}